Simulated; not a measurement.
{"formula": "Ba3PdAs2", "space_group": "Pnma", "property": "relaxed structure and formation energy", "method": {"name": "r²SCAN+rVV10", "program": "dft"}, "notes": ["A learned potential took the relaxation's first steps, and DFT finished it. No distortion of lower symmetry was looked for, except any that an order of spins or orbitals brings, so the crystal may be unstable against one.", "The hull is built from a list of measured and predicted phases of these elements, in the same method. Most of those were relaxed by a learned potential and then loosely by DFT, which in a few left the potential's cell as it was.", "In our tests the cohesive energies of 22 transition metals missed by 0.4 eV per atom on average, and a compound carries its elements' errors in proportion.", "A label such as Ba1 counts that element's sites, in the structure's order.", "The formation energy is relative to bcc Ba, fcc Pd (ferromagnetic in r²SCAN+rVV10, unlike the real metal; the moments lower that metal by about 10 meV per Pd atom) and grey As.", "Our list of phases has no other structure of this formula, so none was compared."], "caution": "Some of these results are doubtful; see the notes after them.", "values": {"formation_energy_eV_per_atom": -1.193, "energy_above_hull_meV_per_atom": 2, "cohesive_energy_eV_per_atom": 4.07, "band_gap_eV": 0.43, "gap_is_direct": false, "least_direct_gap_eV": 0.49, "density_g_per_cm3": 5.91, "volume_Å3_per_atom": 31.27, "magnetic_order": "none", "dimensions_of_bonding": 3, "is_polar": false, "nearest_neighbours_Å": {"Pd–As": 2.73, "Ba–Pd": 3.15, "Ba–As": 3.24}, "neighbours": {"Ba1": "1 Pd at 3.15 Å and 5 As (2 at 3.34, 2 at 3.44 and 1 at 3.54 Å)", "Ba2": "2 Pd at 3.21 Å, 5 As (4 at 3.30 to 3.43 and 1 at 4.06 Å) and 3 Ba (1 at 3.79 and 2 at 4.08 Å)", "Ba3": "5 As (1 at 3.24, 2 at 3.41 and 2 at 3.43 Å), 3 Pd (1 at 3.28 and 2 at 3.31 Å) and 5 Ba (1 at 3.79, 2 at 4.06 and 2 at 4.08 Å)", "Pd": "3 As (1 at 2.73 and 2 at 2.74 Å) and 6 Ba at 3.15 to 3.31 Å", "As1": "1 Pd at 2.73 Å and 8 Ba (7 at 3.30 to 3.54 and 1 at 4.06 Å)", "As2": "2 Pd at 2.74 Å (117° apart) and 7 Ba at 3.24 to 3.43 Å"}, "lowest_mixture_of_other_formulas": [{"formula": "Ba5As4", "space_group": "Cmce", "share_of_atoms": 0.75, "formation_energy_eV_per_atom": -1.375, "structure_is_by_analogy": true}, {"formula": "BaPd2", "space_group": "Fd-3m", "share_of_atoms": 0.25, "formation_energy_eV_per_atom": -0.657, "structure_is_from": "the Materials Project"}], "energy_above_that_mixture_meV_per_atom": 2}, "structure": {"cell": {"a": 12.874, "b": 4.675, "c": 12.469}, "sites": [["Ba", "4c", 0.0547, 0.25, 0.1225], ["Ba", "4c", 0.218, 0.25, 0.8], ["Ba", "4c", 0.3814, 0.25, 0.0525], ["Pd", "4c", 0.1233, 0.25, 0.3646], ["As", "4c", 0.3003, 0.25, 0.4855], ["As", "4c", 0.4747, 0.25, 0.8112]], "relaxed_in": "r²SCAN+rVV10", "before_relaxation": {"source": "a calculated one from the Alexandria database", "space_group": "Pnma", "cell": {"a": 12.985, "b": 4.715, "c": 12.885}, "sites": [["Ba", "4c", 0.0574, 0.25, 0.1252], ["Ba", "4c", 0.2136, 0.25, 0.8061], ["Ba", "4c", 0.3815, 0.25, 0.0516], ["Pd", "4c", 0.1243, 0.25, 0.3657], ["As", "4c", 0.302, 0.25, 0.4855], ["As", "4c", 0.4717, 0.25, 0.8128]]}}, "notes_on_the_results": {"notes": ["With a gap as narrow as this crystal's, r²SCAN+rVV10 can put the wrong valley lowest, as it does in Ge.", "Through its 5 As, Ba1 shares edges with 11 Ba and 1 Pd, and corners with 11 Ba (Ba–As–Ba 127 to 152°) and 5 Pd. Through its 5 As, Ba2 shares a face with 1 Ba, edges with 7 Ba and 2 Pd, and corners with 16 Ba (Ba–As–Ba 90 to 154°) and 3 Pd. Through its 5 As, Ba3 shares a face with 1 Ba, edges with 8 Ba and 3 Pd, and corners with 13 Ba (Ba–As–Ba 124 to 152°) and 2 Pd. Through its 3 As, Pd shares edges with 6 Ba, and corners with 10 Ba and 2 Pd (Pd–As–Pd 117°).", "The relaxed crystal is itself among the listed phases, one from Alexandria.", "No moments survive from a start with parallel spins.", "The band gap is indirect, from a point near k = (0, 0, 0.38) to Γ. At their nearest, the two edges' k-points lie 0.19 Å⁻¹ apart. The least direct gap lies at a point near k = (0.11, 0, 0). Here k is in the reciprocal axes of the conventional cell.", "In r²SCAN+rVV10, a gap as narrow as this crystal's is often half the real one, or less."], "on_the_method": {"known_error": "On compounds with a large volume per atom in our tests, it missed measured formation enthalpies by 0.06 eV per atom and volumes by 1.7% on average. Its competing phases and elements may have used any of our builds. Put on one zero, their energies agreed within 0.13 meV per atom in nine of ten, but about one magnetic run in fifty ended in another state."}}, "run_times": {"relaxation_and_ground_state": ["The learned potential PET-MAD, first guess at the structure, which DFT may not use (24 atoms): 13 s on 4 vCPUs (AMD EPYC).", "r²SCAN+rVV10 single point, 3 runs (24 atoms): from 25 s (12 k-points, spin-polarised) to 63 s (64 k-points) on 4 vCPUs, summing to 2.1 min.", "r²SCAN+rVV10 relaxation (24 atoms, 24 k-points, 6 steps): 33 s on 16 vCPUs (Intel Xeon).", "r²SCAN+rVV10 single point with band energies, 2 runs (24 atoms, 32 k-points): 18 s (bands at 26 k-points) and 45 s (bands at 67 k-points) on 16 vCPUs (AMD EPYC).", "r²SCAN+rVV10 single point with band energies (24 atoms, 32 k-points, bands at 7 k-points): 85 s on 4 vCPUs (Intel Xeon Platinum 8375C).", "Together these used 41 vCPU-minutes."]}}